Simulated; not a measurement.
{"formula": "Y2IrZn", "space_group": "Amm2", "property": "optical response and colour of a metal", "method": {"name": "r²SCAN", "program": "dft", "known_error": "In our tests on 21 metals, its reflectance near 633 nm missed the measured one by 4 percentage points in the median, but by 19 to 28 in copper, TiN and AuAl₂, and in an earlier test by 38 in VN."}, "notes": ["The spectrum is that of independent particles, without local fields or spin–orbit coupling. The free electrons' damping isn't calculated, but taken as 0.1 eV. The transitions between bands are smeared by 0.1 eV, and their lifetimes, which would smooth peaks and dips, are left out.", "A reflectance is a flat surface's at normal incidence, and the colour is that of its mirror reflection in daylight. They and ε are means over polarisations. The film is free-standing and has that mean ε, and the sunlight is AM1.5G. The sphere is far smaller than the wavelength, and a value for a range is a mean over photon energy.", "The lowest plasmon is taken as the first energy at which ε₁ rises through zero with an ε₂ under 2, or under 5 if that zero is sharp. The strongest peak of energy loss can lie far higher."], "values": {"unscreened_plasma_energy_of_free_electrons_eV": 3.38, "least_unscreened_plasma_energy_over_polarisations_eV": 2.88, "polarisation_of_plasmon_and_onset": "along a", "lowest_plasmon_eV": 5.86, "interband_onset_eV": null, "reflectance_percent": {"450 nm": 51, "550 nm": 52, "633 nm": 53, "650 nm": 55}, "permittivity_at_633_nm": {"ε1": -3.2, "ε2": 15}, "interband_ε2": {"0.5 eV": 71, "0.75 eV": 53, "1 eV": 47, "1.25 eV": 40, "1.5 eV": 21, "2 eV": 15, "3 eV": 11, "5 eV": 4.9}, "plasmonic_quality_−ε1/ε2_at_633_nm": 0.22, "colour_CIELAB": {"L*": 77, "a*": -1, "b*": 1, "C*": 1}, "sunlight_absorbed_by_an_opaque_piece_percent": 39, "daylight_through_a_10_nm_film_percent": 28, "width_of_hyperbolic_range_eV": 0.0, "absorption_of_a_small_sphere_in_water_um2_per_um3": {"400 to 700 nm": 19, "700 to 1350 nm": 5.1}, "mean_interband_ε2_from_800_to_2500_nm": 46}, "structure": {"cell": {"a": 4.28, "b": 3.92, "c": 10.621}, "sites": [["Y", "2a", 0, 0, 0], ["Y", "2b", 0.5, 0, 0.2793], ["Ir", "2a", 0, 0, 0.7121], ["Zn", "2b", 0.5, 0, 0.5705]], "relaxed_in": "r²SCAN", "starting_structure": "a calculated one from the Alexandria database"}, "ground_state": {"method": "r²SCAN", "program": "dft", "energy_above_hull_meV_per_atom": 43, "magnetic_order": "none"}, "notes_on_the_results": {"notes": ["The free electrons' plasma energy is 3.38 eV (3.6 along a, 3.6 along b and 2.9 along c). The plasmon is given for light polarised along a, where the crystal conducts best. With the transitions between bands, the lowest plasmon lies at 5.86 eV, where that polarisation's ε₁ rises through zero and ε₂, with the free electrons' part, is 3.2. With such a loss a zero counts only if its width is under a fifth of its energy, and this one's width is 1.16 eV. By axis, the lowest plasmons are: 5.86 eV along a, none under 8 eV (a zero at 0.45 eV is too damped) along b and none under 8 eV (a zero at 0.33 eV is too damped) along c.", "Up to 8 eV, the mean ε₂ of the transitions between bands has a local peak of 4.9 at 6.2 eV. For light polarised along a, the ε₂ of the transitions between bands is already over 1 at 0.3 eV, the lowest energy that is looked at, so no onset is given. A clear window, in which it stays under 1 just above the plasmon, is looked for only where the plasmon lies under 5 eV.", "At 633 nm, by axis, ε is −3.1 + 15i along a, −5.4 + 17i along b and −1.1 + 12i along c. Depending on the polarisation, it reflects 54% along a, 58% along b and 47% along c, a contrast of 11 points.", "The absorption of a small sphere of it in water has no strong, clear peak between 0.5 and 5 eV, but rises to 97 μm² per μm³ by 5 eV. The sphere's plasmon needs ε₁ near −3.5 and a small ε₂.", "From 0.33 eV to 1.03 eV, ε₁ is negative for one polarisation and positive for another, and that is the widest of several such stretches. But to count as hyperbolic it has to be larger in size than ε₂ in both, and no such range is 0.05 eV wide. Within that stretch it comes nearest at 0.80 eV, where ε is −7.6 + 49i along a, −16 + 55i along b and 17 + 56i along c.", "The remaining notes are on the crystal's structure and ground state.", "Another structure of this formula, one from Alexandria in space group P2_1/m, lies 33 meV per atom below the crystal."]}, "run_times": {"this_property": ["r²SCAN single point with independent-particle optics (4 atoms, 672 k-points, 336-point k-mesh for the optics, 68 bands, k·p interpolation between the k-points): 79 s on 4 vCPUs (Intel Xeon)."]}}